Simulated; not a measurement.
{"subject": "Diffusion of one Zn adatom at an A step (with a square microfacet) of fcc Co(111)", "series": ["Adatoms at an A step (with a square microfacet) of fcc Co(111), in which the adatom changes", "Zn adatoms at an A step (with a square microfacet) of metals' close-packed faces, in which the substrate's metal changes"], "substrate": "The cell has Co₈₀ and one adatom, in 10.06 × 10.37 Å at 90°, and is 24.0 Å high. It was cut from the fcc crystal (a = 3.557 Å in RPBE), with close-packed rows along x, and its lowest 40 atoms are held. The slab is the vicinal (3 2 2) face, whose straight steps have no kinks and lie only four or five rows apart. In RPBE the slab's moments of over 0.3 μB are all parallel. The clean slab was relaxed in each semilocal method, also from one random shake, which found nothing lower by over 0.02 eV. No other reconstruction was tried, whatever the real face does.", "method": {"RPBE": "Plane-wave PAW in the DFT code, with a cutoff of 420 eV (the middle of a smooth one), 3 × 3 k-points centred on Γ, Gaussian smearing of 0.15 eV extrapolated to zero, and a dipole correction. Spin is collinear, with a free moment. Each site and saddle is converged to 0.03 eV/Å on DFT's own forces, and each saddle's DFT curvature along its path is negative or nearly zero, unless a doubt says otherwise. Forces had an SCF tolerance of 1e-6 eV an atom, which is looser than the default. Each energy had the default, and the program's search for lower electronic states. In a magnetic slab that search keeps the order of the slab's moments.", "r²SCAN+rVV10": "Converged in the same way at its own lattice constant (-1.5%), with a cutoff of 510 eV. Its points began at RPBE's, and it had no search of its own for other sites or paths.", "search": "The learned potential PET-OMat-S v1.0.0, corrected to this case's 35 RPBE points, proposed the structures. From 17 unlike places it found 7 sites and traced 5 paths between sites, and 3 exchanges with one surface atom, of which DFT followed the lowest if it came within about 0.6 eV of the hops. Every energy here is DFT's, but which sites a saddle joins, and the stability of each point in other directions, rest on that corrected potential.", "left_out": "The energies have no zero-point or thermal part, and no spin–orbit coupling. The cell is neutral, and the surface has no defects but those named."}, "known_errors": ["Against 5 measured barriers along steps, r²SCAN+rVV10's median error is 35% (0.27 eV), and against 10 measured Ehrlich–Schwoebel barriers it is 0.15 eV (120% of their mean size), with 0.68 eV the worst. PBEsol's are 39% and 136%, and RPBE's 30% and 98%. Always guessing the median measured value would err by 18% and 0.05 eV (44%), so both miss our marks. It was noticed afterwards that one measured descent probably counts from a trap at the step's brink. Counted so, r²SCAN+rVV10's median error falls to 0.10 eV (85%), which still misses. Real steps have kinks, at which descent can be easier. On flat faces, mostly of metals, r²SCAN+rVV10's barriers have a median error of 26% against 87 measurements, which misses our mark of 20%.", "Against 26 measured adsorption energies of metal atoms, nearly all on metals, r²SCAN+rVV10's median error is 26% (0.53 eV; always guessing the measured median gives 15%), and it binds too strongly in 21. That misses our mark of 10%.", "A harder search from other starts, begun on another potential, was made for 7 random cases of this sort (1 slower one had not ended, and may do worse). It changed none of 27 barriers by over 0.03 eV, and 1 more had a value in only one of the searches. Rearranged structures are only met by chance, and it met one over 0.1 eV below the usual search's lowest in none of those cases.", "In 4 random cases at steps, one more layer with a finer k-mesh and more vacuum changed barriers by a mean of 0.02 eV (4% of their mean size) and at most 0.05 eV, and adsorption energies by a mean of 0.01 eV (1% or less of their mean size) and at most 0.01 eV. It changed one case's Ehrlich–Schwoebel barriers by more, from +0.09 to -0.06 eV by a hop, and from -0.07 to -0.16 by exchange. Wider terraces weren't tried. "], "meanings": "An adsorption energy is from the clean slab and the free atom, and is negative where the atom binds. The terrace's hop runs along the step, between the first and second rows behind the edge's own. A barrier for descending counts from the lowest site at the brink, or from the terrace's if the brink has none. An Ehrlich–Schwoebel barrier is the descent's saddle less that of the terrace's hop. In an exchange the adatom takes the place of an atom of the edge, and pushes it out to the step's foot. Exchange on the terrace and along the foot isn't covered, though on some (100) faces it is the terrace's easier move.", "energies_eV": {"barrier for hopping on the terrace": {"RPBE": 0.037, "r²SCAN+rVV10": 0.072}, "barrier for hopping along the step's foot": {"RPBE": 0.216, "r²SCAN+rVV10": 0.271}, "barrier for descending by a hop": {"RPBE": 0.295, "r²SCAN+rVV10": 0.573}, "Ehrlich–Schwoebel barrier, by a hop": {"RPBE": 0.24, "r²SCAN+rVV10": 0.511}, "barrier for descending by exchange": {"RPBE": 0.622, "r²SCAN+rVV10": 0.62}, "Ehrlich–Schwoebel barrier, by exchange": {"RPBE": 0.566, "r²SCAN+rVV10": 0.558}, "energy at the step's foot, from the terrace": {"RPBE": -0.42, "r²SCAN+rVV10": -0.399}, "adsorption energy at the step's foot": {"RPBE": -1.406, "r²SCAN+rVV10": -2.203}}, "rates_per_second": {"about": "At 25, 100, 250 and 400 °C, for crossing one copy of that saddle from the site that its barrier counts from, by transition-state theory with no tunnelling or recrossing. Every method takes RPBE's prefactors, which treat the adatom alone, on a held slab, as a quantum harmonic oscillator. The prefactors haven't been checked against measurements, and an error of 0.1 eV in a barrier changes a rate 49-fold at 25 °C and 5.6-fold at 400 °C.", "hopping on the terrace": {"prefactor": "1.3e12, 1.3e12, 1.3e12, 1.3e12 (from vibrations of 1.7, 1.8 and 4.5 THz at the site, and 2.3 and 4.5 THz across the saddle)", "RPBE": "3.1e11, 4.1e11, 5.7e11, 6.8e11", "r²SCAN+rVV10": "7.8e10, 1.4e11, 2.6e11, 3.7e11"}, "hopping along the step's foot": {"prefactor": "3.0e12, 3.0e12, 3.0e12, 3.0e12 (from vibrations of 2.5, 3.6 and 4.4 THz at the site, and 2.9 and 4.6 THz across the saddle)", "RPBE": "6.7e8, 3.6e9, 2.5e10, 7.2e10", "r²SCAN+rVV10": "7.9e7, 6.6e8, 7.3e9, 2.8e10"}, "descending by a hop": {"prefactor": "2.3e12, 2.3e12, 2.3e12, 2.3e12 (from vibrations of 1.7, 1.8 and 4.4 THz at the site, and 1.6 and 3.6 THz across the saddle)", "RPBE": "2.4e7, 2.4e8, 3.3e9, 1.4e10", "r²SCAN+rVV10": "4.8e2, 4.2e4, 7.0e6, 1.2e8"}, "descending by exchange": {"prefactor": "1.3e12, 1.3e12, 1.3e12, 1.3e12 (assumed to be that for hopping on the terrace, so these rates may be tenfold off or more)", "RPBE": "4.0e1, 5.1e3, 1.3e6, 2.8e7", "r²SCAN+rVV10": "4.3e1, 5.5e3, 1.4e6, 2.9e7"}}, "sites_and_saddles_in_RPBE": {"terrace site": {"nearest_neighbours_A": "1 Co at 2.49, 1 Co at 2.51, 1 Co at 2.52", "distance_beyond_the_edge's_row_A": -3.52, "height_over_the_edge's_row_A": 2.07, "most_displaced_atom_of_the_slab": "Co, by 0.03 Å", "adatom's_Bader_charge_e": 0.16, "adatom's_Hirshfeld_moment_muB_along_the_top_layer's": 0.04, "change_in_the_work_function_eV": -0.36, "atoms_around_the_adatom_A": "Zn 0.00 0.00 0.00; Co 0.00 -1.81 -1.72; Co -1.27 0.36 -2.14; Co 1.28 0.36 -2.13; Co -2.51 -1.77 -1.71; Co 2.52 -1.77 -1.71; Co 0.00 2.48 -2.55"}, "saddle on the terrace": {"energy_over_the_terrace_site_eV": 0.037, "nearest_neighbours_A": "1 Co at 2.43, 1 Co at 2.45", "distance_beyond_the_edge's_row_A": -3.16, "height_over_the_edge's_row_A": 2.08, "most_displaced_atom_of_the_slab": "Co, by 0.06 Å", "adatom's_Bader_charge_e": 0.17, "adatom's_Hirshfeld_moment_muB_along_the_top_layer's": 0.05, "change_in_the_work_function_eV": -0.37, "adatom's_rough_share_of_the_motion_along_the_path": 0.99, "atoms_around_the_adatom_A": "Zn 0.00 0.00 0.00; Co -0.65 -1.48 -1.82; Co 0.65 0.73 -2.25; Co 1.87 -1.41 -1.77; Co -1.87 0.70 -2.18; Co 0.63 -3.53 -1.41; Co -3.15 -1.43 -1.80; Co 3.15 0.71 -2.22; Co -0.63 2.83 -2.64; Co 0.63 -1.13 -3.89"}, "site at the brink": {"energy_over_the_terrace_site_eV": -0.019, "nearest_neighbours_A": "2 Co at 2.51, 1 Co at 2.53", "distance_beyond_the_edge's_row_A": -1.4, "height_over_the_edge's_row_A": 2.07, "most_displaced_atom_of_the_slab": "Co, by 0.04 Å", "adatom's_Bader_charge_e": 0.14, "adatom's_Hirshfeld_moment_muB_along_the_top_layer's": 0.04, "change_in_the_work_function_eV": -0.35, "atoms_around_the_adatom_A": "Zn 0.00 0.00 0.00; Co -1.27 0.32 -2.14; Co 1.27 0.31 -2.14; Co 0.00 -1.82 -1.75; Co 0.00 2.44 -2.55; Co -2.50 -1.78 -1.74; Co 2.50 -1.78 -1.74"}, "saddle of the descent by a hop": {"energy_over_the_terrace_site_eV": 0.276, "nearest_neighbours_A": "2 Co at 2.52", "distance_beyond_the_edge's_row_A": 1.32, "height_over_the_edge's_row_A": 1.74, "most_displaced_atom_of_the_slab": "Co, by 0.03 Å", "adatom's_Bader_charge_e": 0.12, "adatom's_Hirshfeld_moment_muB_along_the_top_layer's": 0.06, "change_in_the_work_function_eV": -0.27, "adatom's_rough_share_of_the_motion_along_the_path": 0.99, "atoms_around_the_adatom_A": "Zn 0.00 0.00 0.00; Co -1.25 0.96 -1.96; Co 1.25 0.97 -1.96; Co 0.00 3.06 -2.35; Co -1.26 -0.94 -3.53; Co 1.26 -0.94 -3.53"}, "saddle of the descent by exchange": {"energy_over_the_terrace_site_eV": 0.603, "nearest_neighbours_A": "1 Co at 2.46, 1 Co at 2.48, 1 Co at 2.55, 1 Co at 2.69", "distance_beyond_the_edge's_row_A": -0.56, "height_over_the_edge's_row_A": 1.48, "most_displaced_atom_of_the_slab": "Co, by 1.31 Å, with its neighbours 1 Co at 2.21, 1 Co at 2.30, 1 Zn at 2.48, 1 Co at 2.52, 1 Co at 2.53 Å", "adatom's_Bader_charge_e": 0.06, "adatom's_Hirshfeld_moment_muB_along_the_top_layer's": -0.04, "change_in_the_work_function_eV": -0.16, "adatom's_rough_share_of_the_motion_along_the_path": 0.22, "atoms_around_the_adatom_A": "Zn 0.00 0.00 0.00; Co 1.10 1.34 -1.74; Co -0.87 -1.94 -1.27; Co -1.44 1.25 -1.70; Co 2.23 -0.76 -1.30; Co -2.83 -0.73 -1.28; Co 1.06 -0.60 -3.35; Co -1.41 -0.60 -3.35; Co -0.18 3.39 -2.16; Co -0.19 1.54 -3.82; Co 3.59 1.26 -1.74"}, "site at the step's foot": {"energy_over_the_terrace_site_eV": -0.42, "nearest_neighbours_A": "2 Co at 2.53, 1 Co at 2.54, 2 Co at 2.60", "distance_beyond_the_edge's_row_A": 2.28, "height_over_the_edge's_row_A": 0.1, "most_displaced_atom_of_the_slab": "Co, by 0.05 Å", "adatom's_Bader_charge_e": 0.14, "adatom's_Hirshfeld_moment_muB_along_the_top_layer's": -0.08, "change_in_the_work_function_eV": -0.1, "atoms_around_the_adatom_A": "Zn 0.00 0.00 0.00; Co 1.30 0.33 -2.15; Co -1.30 0.33 -2.15; Co 0.00 -1.82 -1.77; Co 1.25 2.21 -0.52; Co -1.25 2.21 -0.52; Co 2.51 -1.81 -1.77; Co -2.51 -1.81 -1.77; Co 0.00 2.47 -2.59"}, "saddle along the step's foot": {"energy_over_the_terrace_site_eV": -0.204, "nearest_neighbours_A": "1 Co at 2.41, 1 Co at 2.56, 2 Co at 2.67", "distance_beyond_the_edge's_row_A": 2.59, "height_over_the_edge's_row_A": 0.1, "most_displaced_atom_of_the_slab": "Co, by 0.14 Å", "adatom's_Bader_charge_e": 0.16, "adatom's_Hirshfeld_moment_muB_along_the_top_layer's": -0.07, "change_in_the_work_function_eV": -0.13, "adatom's_rough_share_of_the_motion_along_the_path": 0.96, "atoms_around_the_adatom_A": "Zn 0.00 0.00 0.00; Co 0.00 0.66 -2.32; Co 0.00 2.48 -0.61; Co -1.25 -1.51 -1.82; Co 1.25 -1.51 -1.82; Co -2.51 0.62 -2.17; Co 2.52 0.62 -2.17; Co -2.50 2.50 -0.60; Co 2.50 2.50 -0.60; Co 0.00 -3.63 -1.40; Co -1.27 2.78 -2.67; Co 1.27 2.78 -2.67; Co 0.00 -1.21 -3.95"}}, "clean_surface": {"work_function_eV": {"RPBE": 4.56, "r²SCAN+rVV10": 4.88}, "largest_Hirshfeld_moment_of_an_atom_muB": {"RPBE": 1.95, "r²SCAN+rVV10": 1.96}}, "free_atom": {"moment_muB": {"RPBE": 0.0, "r²SCAN+rVV10": 0.0}}, "run_times": ["r²SCAN+rVV10 relaxation of a bulk metal in the DFT code (1 atoms): 13 s on 8 vCPUs (AMD EPYC).", "r²SCAN+rVV10 relaxation of a clean slab (80 atoms): 780 s on 16 vCPUs (AMD EPYC).", "RPBE relaxation of a bulk metal in the DFT code (1 atoms): 6 s on 8 vCPUs (AMD EPYC).", "RPBE relaxation of a clean slab, 2 runs (80 atoms): 115 to 316 s each on 16 vCPUs (AMD EPYC, AMD EPYC 9755).", "search for sites and paths on the learned potential PET-OMat-S v1.0.0 (81 atoms): 141 s on 8 vCPUs (Intel Xeon).", "RPBE single points that steer the search in the DFT code, 7 runs (81 atoms): 11 to 25 s each on one H100.", "search for sites and paths on the learned potential PET-OMat-S v1.0.0, corrected to the DFT points so far, 4 runs (81 atoms): 149 to 180 s each on 8 vCPUs (AMD EPYC, Intel Xeon).", "RPBE points that settle a minimum, and its search for lower states, in the DFT code, 4 runs (81 atoms): 29 to 37 s each on one H100.", "RPBE points that settle a saddle, and its search for lower states, in the DFT code, 4 runs (81 atoms): 31 to 45 s each on one H100.", "RPBE single point of a clean slab, with the search for lower states, in the DFT code (80 atoms): 1,162 s on 16 vCPUs (Intel Xeon).", "RPBE states of a free atom in the DFT code (1 atoms): 7 s on 8 vCPUs (AMD EPYC).", "RPBE single points for the adatom's vibrations in the DFT code, 6 runs (81 atoms): 28 to 37 s each on one H100.", "r²SCAN+rVV10 single point of a clean slab, with the search for lower states, in the DFT code (80 atoms): 1,119 s on 16 vCPUs (AMD EPYC).", "r²SCAN+rVV10 states of a free atom in the DFT code (1 atoms): 29 s on 8 vCPUs (AMD EPYC).", "r²SCAN+rVV10 points that settle a minimum, and its search for lower states, in the DFT code, 3 runs (81 atoms): 46 to 94 s each on one H100.", "r²SCAN+rVV10 points that settle a saddle, and its search for lower states, in the DFT code, 4 runs (81 atoms): 53 to 61 s each on one H100."]}